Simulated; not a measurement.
{"fragment": "N2", "formula": "N2", "covered_by": "NH*, 8 in the cell, or 7.8 a nm²", "face": "Ir(111)", "about": "Part of a network of reactions for the thermal atomic layer deposition of Ir on itself. The slab was cut from the crystal at rev-vdW-DF2's lattice (a = 3.859 Å), and is 11.1 Å thick, with its lowest 67% of atoms held. In rev-vdW-DF2's tests of this slab with Cl, CO and an adatom, a finer k-mesh than the energies' moved an energy of adsorption by up to 0.02 eV (1.0%), a wider cell (where the site was the same) by 0.05 eV (2.3%), and more held layers by 0.06 eV (2.9%), where the percentages are of those energies' mean size.", "method": "Plane-wave PAW DFT in our DFT code. rev-vdW-DF2 made the structures and vibrations, from starts that learned potentials proposed, and r²SCAN+rVV10, optB88-vdW and RPBE are single points on those structures. optB88-vdW is close kin to rev-vdW-DF2, so their agreement shows little. RPBE has no dispersion, so it binds large fragments too weakly, to the slab and to each other. A star marks what is adsorbed. Energies are electronic, with no zero-point energy unless they say so. PET-MAD ran with D3 dispersion. The slab is Ir96, with its lowest 64 atoms held, in a cell of 1.03 nm² by 27.5 Å, with a dipole correction. Its k-mesh is 2×2 shifted for structures and 3×3 shifted for energies, which are extrapolated from a Gaussian smearing of 0.2 eV. Each energy had a search for lower electronic states. rev-vdW-DF2's also tested for a magnet, and the other methods have spin only where it found one. In a bond or a structure the slab's atoms are marked (s) and the layer's (l), and z is from the slab's highest atom under the layer alone. Atoms count as bonded within 1.22 times the sum of their covalent radii plus 0.1 Å, and hollows of different stacking aren't told apart. Wavenumbers are with the slab held still, so by the reduced mass the stretch of a bond to one of its atoms is too low, by up to about half where that atom is much the lighter. The layer is held still too, so the stretch of a heavy atom's bond to one of its light atoms can be several times too low. The layer's copies are spectators, and whatever the equation names is added to them. Every structure has that same count, which stay whole on the slab but are arranged anew, and its energy is taken against the layer alone, as its own search arranged it, which needn't be the lowest way. What is added can squeeze the spectators into the rest of a small cell, which can cost more than on a wide face at this coverage. Only a metal atom that is added, bare or in a complex, may bond to spectators, and not if one of its ligands is their like. Any other bond to one counts as another species, and so as another step. Whether such a layer would form, or last at a process's temperature, isn't tested here.", "the_layer_alone_in_rev-vdW-DF2": {"copies_by_their_bonds": {"N to 3 Ir": 8}}, "known_errors": ["Against 9 binding energies of H, O and small molecules on Ru, Rh and Ir, derived from measurements, the mean absolute error was 0.33 eV (29% of the mean size) in rev-vdW-DF2, 0.49 (43%) in r²SCAN+rVV10, 0.33 (29%) in optB88-vdW and 0.29 (25%) in RPBE. In rev-vdW-DF2, all of them were too strong. RPBE's error is mostly that of NH₃ and two alkanes, which it binds too weakly or not at all. In rev-vdW-DF2, 7 differences between them of over 0.2 eV (0.61 on average) were 25% off, and 100% had the right sign. So rev-vdW-DF2 missed our pass mark (0.2 eV and 25%, with differences under 50% off and 85% right in sign). Trends between faces are barely tested. No measured case had a halogen, a precursor or a large ligand, or was on Mo or a compound.", "That check is of clean faces. Among spectators only two values were checked, water's binding among O on Ru and CO's barrier to burning among O on Rh (with 0.44 of a layer, against the measured 0.5), and the mean absolute error was 0.18 eV (20% of the mean size) in rev-vdW-DF2, 0.33 (37%) in r²SCAN+rVV10, 0.18 (21%) in optB88-vdW and 0.27 (30%) in RPBE. These are too few for a pass.", "A lower arrangement may exist. A fragment that is no step's reactant has seldom had such a start.", "Of 161 random states and tops on covered faces, a search twice as long from another seed found one lower by over 0.1 eV for 29 (18%), by 1.12 eV at most, and only a higher one for 25. It found one for 1 of the 2 that had none.", "In 14 random cases with no spin in the narrower cells, VASP's r²SCAN+rVV10 gave the saddles' heights over their two ends within 0.008 eV of this program's on average (1.0% of their mean size), and 0.04 eV at worst."], "search": "The learned potential PET-MAD relaxed 56 starts, and then 32 changes to the lowest. Another learned potential relaxed the lowest again. DFT relaxed 5 of the proposed structures.", "reaction": "N2(g) → N2*", "its_energy_eV": {"covered": {"rev-vdW-DF2": -0.44, "r²SCAN+rVV10": -0.6, "optB88-vdW": -0.41, "RPBE": 0.16, "range": "0.76 eV, 189% of their mean size (0.19 eV without RPBE)", "signs": "differ, but only by RPBE's"}, "clean": {"rev-vdW-DF2": -0.62, "r²SCAN+rVV10": -0.77, "optB88-vdW": -0.6, "RPBE": -0.18}}, "rise_from_the_clean_face_eV": {"rev-vdW-DF2": 0.18, "r²SCAN+rVV10": 0.17, "optB88-vdW": 0.19, "RPBE": 0.34, "range": "0.17 eV, 77% of their mean size (0.02 eV without RPBE)", "signs": "agree"}, "in_rev-vdW-DF2": {"bonded": "N to 1 Ir", "bonded_on_the_clean_face": "N to 1 Ir", "bonds_to_the_slab_Å": {"N1–Ir(s)": [1.89]}, "own_bonds_Å": {"N1–N2": 1.13}, "bader_charge_e": -0.33, "bader_charges_e": {"N1": -0.26, "N2": -0.07}, "work_function_eV": {"the_layer_alone": 2.9, "with_it": 3.26}, "wavenumbers_cm-1": "78 81 399 410 412 2054", "to_the_nearest_spectators_Å": ["N1–N(l) 3.16", "N1–N(l) 3.24", "N1–N(l) 3.24"], "structure_Å": "N1 0.00 0.00 1.87; N2 0.00 0.02 3.01; Ir(s) 0.01 -0.07 -0.01; N(l) -2.71 1.44 1.15; N(l) -0.02 -3.14 1.10; N(l) 2.78 1.52 1.17"}, "run_times": ["a search for a fragment's layers with the learned potential PET-MAD (136 atoms): 1,955 s on 16 vCPUs (AMD EPYC).", "anneals by molecular dynamics, and relaxations with a learned potential, and not DFT (112 atoms): 103 s on one shared H100.", "relaxations with a learned potential, and not DFT, 2 runs (112 to 114 atoms): 1 to 2 s each on one shared H100.", "rev-vdW-DF2 relaxation of a slab in our DFT code, 10 runs (112 to 114 atoms): 80 to 377 s each on 16 vCPUs (AMD EPYC, Intel Xeon).", "rev-vdW-DF2 single point on a slab in our DFT code, with a search for lower electronic states, 3 runs (112 to 114 atoms): 135 to 698 s each on 16 vCPUs (AMD EPYC, Intel Xeon).", "a search for a fragment's poses with the learned potential PET-MAD (98 atoms): 188 s on 16 vCPUs (AMD EPYC).", "a search for a fragment's poses among spectators with the learned potential PET-MAD (114 atoms): 236 s on 16 vCPUs (AMD EPYC).", "r²SCAN+rVV10 single point on a slab in our DFT code, with a search for lower electronic states, 2 runs (112 to 114 atoms): 229 to 572 s each on 16 vCPUs (AMD EPYC, Intel Xeon).", "optB88-vdW single point on a slab in our DFT code, with a search for lower electronic states, 2 runs (112 to 114 atoms): 57 to 225 s each on 16 vCPUs (AMD EPYC, Intel Xeon).", "RPBE single point on a slab in our DFT code, with a search for lower electronic states, 2 runs (112 to 114 atoms): 57 to 83 s each on 16 vCPUs (AMD EPYC, Intel Xeon).", "rev-vdW-DF2 force constants of an adsorbate by finite differences in our DFT code (114 atoms): 435 s on 16 vCPUs (Intel Xeon)."]}